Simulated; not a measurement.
{"formula": "Zr4CoCu", "space_group": "P4/mcc", "property": "electric field gradients and quadrupole couplings", "method": {"name": "r²SCAN", "program": "dft", "known_error": "In our tests on 74 crystals, none a known magnet or with a U, 83 quadrupole couplings lay typically 10% from the measured ones, but small ones can be far off, and in four salts with nearly degenerate d orbitals Fe's Mössbauer splittings were mostly 1.6 to 3 times too large."}, "notes": ["The gradients are for atoms at rest. Vzz is the tensor's principal value of largest size. A coupling is the size of eQVzz/h, for the isotope's tabulated quadrupole moment Q (Stone, IAEA, INDC(NDS)-0833, 2021).", "The gradients are those of the magnetic state, whose order, uneven filling of the orbitals or slight distortion can give a site a gradient or an asymmetry that the structure's symmetry forbids. Where it makes a site's atoms differ, the largest is given. An NQR line leaves out the hyperfine field of that order, which would split it.", "The remaining notes are on the crystal's structure and ground state.", "r²SCAN puts the magnetic metals Cr, Fe and Co too low in energy beside many of their compounds, so one that has been made can seem unstable, most of all where that element is among its competing phases."], "caution": "Some of these results are doubtful; see the notes after them.", "values": {"sites": {"Zr": {"Vzz_1e21_V_per_m2": 7.22, "asymmetry": 0.93, "isotope": "91Zr", "quadrupole_coupling_size_MHz": 30.7, "highest_NQR_line_MHz": 8.22}, "Co": {"Vzz_1e21_V_per_m2": -2.51, "asymmetry": 0.0, "isotope": "59Co", "quadrupole_coupling_size_MHz": 25.5, "highest_NQR_line_MHz": 5.46}, "Cu": {"Vzz_1e21_V_per_m2": 0.66, "asymmetry": 0.0, "Vzz_axis": "along c (towards a neighbouring Cu)", "isotope": "63Cu", "quadrupole_coupling_size_MHz": 3.49, "highest_NQR_line_MHz": 1.74}}}, "structure": {"cell": {"a": 6.472, "c": 5.36}, "sites": [["Zr", "8m", 0.1564, 0.3257, 0], ["Co", "2a", 0, 0, 0.25], ["Cu", "2c", 0.5, 0.5, 0.25]], "relaxed_in": "r²SCAN", "starting_structure": "a calculated one from the Alexandria database"}, "ground_state": {"method": "r²SCAN", "program": "dft", "energy_above_hull_meV_per_atom": 29, "magnetic_order": "antiferromagnetic", "kind_of_order_is_decided_in_this_method": false}, "notes_on_the_results": {"notes": ["By Löwdin's projections, Cu's d orbitals hold 9.65 electrons, and dxy + dx²−y² − (dxz + dyz)/2 − dz² is −0.01, with z along the axis of Vzz. These counts move charge from anions to cations, so they compare only between sites with like neighbours, and to about 0.03 electron. A positive imbalance makes Vzz more positive, but uneven p orbitals, which aren't counted, often outweigh it.", "At Zr and Co, a coarser mesh of k-points may change the gradient by up to a quarter, or by 0.04 × 10²¹ V/m² where it is small.", "Where the asymmetry is near 1, Vzz's sign and axis say little.", "The remaining notes are on the crystal's structure and ground state.", "The magnetic order is undecided, since the lowest states are too close to rank with confidence. DFT often gives a metal weak moments that the real one lacks, so this one's may not be real."]}, "run_times": {"this_property": ["r²SCAN single point with electric field gradients, 2 runs (24 atoms, spin-polarised): 84 s (192 k-points) and 2.3 min (432 k-points) on 16 vCPUs (AMD EPYC).", "r²SCAN single point (24 atoms, 192 k-points, spin-polarised): 99 s on 16 vCPUs (AMD EPYC).", "Together these used 86 vCPU-minutes."]}}